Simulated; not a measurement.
{"formula": "C5H5CuIN3O", "space_group": "C2/c", "property": "relaxed structure and formation energy", "method": {"name": "r²SCAN+rVV10", "program": "dft", "known_error": "On molecular and organic crystals with hydrogen in our tests, none with a Hubbard U, it put 14 formation energies 0.1 eV per atom below their measured enthalpies, and made volumes 5% too small, on average. Its competing phases and elements may have used any of our builds. Put on one zero, their energies agreed within 0.13 meV per atom in nine of ten, but about one magnetic run in fifty ended in another state."}, "notes": ["The values with spin–orbit coupling rest on a further run, with no atom moved. All the others leave it out.", "The hull is built from a list of measured and predicted phases of these elements, in the same method. Most of those were relaxed by a learned potential and then loosely by DFT, which in a few left the potential's cell as it was.", "In our tests the cohesive energies of 22 transition metals missed by 0.4 eV per atom on average, and a compound carries its elements' errors in proportion.", "The formation energy leaves out zero-point energy, which matters with so much hydrogen, and in our tests those of compounds rich in N–H bonds lay 0.06 to 0.19 eV per atom below their measured enthalpies.", "An organic compound can lie far above the hull and still keep, since its bonds change only over high barriers.", "The groups are judged by their atoms' distances, and leave out bonds to metals.", "A label such as C1 counts that element's sites, in the structure's order.", "The formation energy is relative to fcc Cu, graphite, O₂ molecules, N₂ molecules, H₂ molecules and solid I₂.", "Our list of phases has no other structure of this formula, so none was compared.", "r²SCAN binds monovalent Cu in halides too weakly against divalent Cu and the metal, by 0.3 to 0.5 eV for each Cu atom in our tests against measurement. So it makes the real CuCl, CuBr and CuI unstable, and halides with less Cu too stable.", "r²SCAN+rVV10 puts Cu's and Ag's filled d levels too high, so such a compound's gap is typically 0.6 to 1.1 eV too narrow, and can close."], "values": {"formation_energy_eV_per_atom": -0.18, "energy_above_hull_meV_per_atom": 188, "cohesive_energy_eV_per_atom": 4.75, "band_gap_eV": 0.71, "gap_is_direct": false, "least_direct_gap_eV": 0.79, "density_g_per_cm3": 2.7, "volume_Å3_per_atom": 12.07, "magnetic_order": "none", "formation_energy_with_spin_orbit_eV_per_atom": -0.178, "band_gap_with_spin_orbit_eV": 0.67, "least_direct_gap_with_spin_orbit_eV": 0.76, "covalent_groups_of_non_metals_per_formula_unit": {"C5H5N3O": 1}, "dimensions_of_bonding": 1, "is_polar": false, "nearest_neighbours_Å": {"N–H": 1.02, "C–H": 1.08, "C–O": 1.24, "C–N": 1.33, "Cu–N": 2.0, "Cu–I": 2.6}, "neighbours": {"Cu": "1 N at 2.00 Å, 3 I (2 at 2.60 and 1 at 2.63 Å) and 2 Cu at 2.68 Å [CuNI₃ tetrahedron, angles 98 to 119°]", "C1": "1 O at 1.24 Å, 1 N at 1.33 Å (O–C–N 124°) and 1 C at 1.50 Å", "C2": "1 N at 1.34 Å and 2 C at 1.39 and 1.50 Å", "C3, C4 and C5": "1 H at 1.08 to 1.09 Å, 1 N at 1.34 Å and 1 C at 1.39 Å (N–C–C 121 to 122°)", "O": "1 C at 1.24 Å", "N1": "2 H at 1.02 and 1.03 Å (121° apart) and 1 C at 1.33 Å", "N2": "2 C at 1.34 Å (116° apart)", "N3": "2 C at 1.34 Å (117° apart) and 1 Cu at 2.00 Å", "H1": "1 N at 1.02 Å, facing 1 N at 2.13 Å (N–H···N 152°)", "H2": "1 N at 1.03 Å, facing 1 O at 1.83 Å (N–H···O 173°)", "H3, H4 and H5": "1 C at 1.08 to 1.09 Å", "I": "3 Cu (2 at 2.60 and 1 at 2.63 Å)"}, "shortest_distances_of_other_pairs_Å": {"Cu–C": 2.9}, "lowest_mixture_of_other_formulas": [{"formula": "NH4I", "space_group": "P4/nmm", "share_of_atoms": 0.375, "formation_energy_eV_per_atom": -0.499, "structure_is_from": "the Materials Project"}, {"formula": "C3H3O3N3", "space_group": "C2/c", "share_of_atoms": 0.25, "formation_energy_eV_per_atom": -0.711, "structure_is_from": "the Materials Project"}, {"formula": "C", "share_of_atoms": 0.25}, {"formula": "N2", "space_group": "P4_2/mnm", "share_of_atoms": 0.062, "formation_energy_eV_per_atom": -0.047, "structure_is_from": "the Materials Project"}, {"formula": "Cu", "share_of_atoms": 0.062}], "energy_above_that_mixture_meV_per_atom": 188}, "measured": ["Measured at 100 K: a = 29.541 Å, b = 4.079 Å, c = 14.316 Å and β = 111.71° (Acta Crystallographica E, 2014; COD 2239680). The relaxed volume is 3.6% smaller. In the measured cell, the relaxed fractional coordinates put every atom but H within 0.11 Å of its measured place, and every H within 0.21 Å. A measured place of H is often rough, above all where it was found with X-rays, which hardly see H and put it too near the atom that it is bonded to.", "Measured: volume 12.52 Å³/atom (100 K, diffraction)."], "structure": {"cell": {"a": 29.19, "b": 3.965, "c": 14.277, "beta": 110.74}, "sites": [["Cu", "8f", 0.2314, 0.1709, 0.2889], ["C", "8f", 0.0467, 0.259, 0.6211], ["C", "8f", 0.0819, 0.0797, 0.7099], ["C", "8f", 0.101, 0.1863, 0.3598], ["C", "8f", 0.1293, 0.0313, 0.712], ["C", "8f", 0.1483, 0.2429, 0.3616], ["O", "8f", 0.0627, 0.4007, 0.5615], ["N", "8f", -0.0003, 0.2539, 0.6118], ["N", "8f", 0.0673, 0.0287, 0.2836], ["N", "8f", 0.1626, 0.134, 0.2873], ["H", "8f", 0.0117, 0.1336, 0.8376], ["H", "8f", 0.0249, 0.3705, 0.9495], ["H", "8f", 0.0903, 0.2693, 0.4217], ["H", "8f", 0.1403, 0.1238, 0.6518], ["H", "8f", 0.1751, 0.3772, 0.4227], ["I", "8f", 0.2204, 0.1664, 0.0998]], "relaxed_in": "r²SCAN+rVV10", "before_relaxation": {"source": "a measured one from the Crystallography Open Database", "space_group": "C2/c", "cell": {"a": 29.541, "b": 4.079, "c": 14.316, "beta": 111.71}, "sites": [["Cu", "8f", 0.2316, 0.1927, 0.2928], ["C", "8f", 0.0468, 0.2545, 0.6211], ["C", "8f", 0.0819, 0.0748, 0.7104], ["C", "8f", 0.1009, 0.1784, 0.361], ["C", "8f", 0.1287, 0.0182, 0.7131], ["C", "8f", 0.1477, 0.242, 0.3634], ["O", "8f", 0.0624, 0.3879, 0.5613], ["N", "8f", 0.0007, 0.2586, 0.6126], ["N", "8f", 0.0676, 0.0221, 0.2844], ["N", "8f", 0.1617, 0.1436, 0.2896], ["H", "8f", 0.0094, 0.1527, 0.8464], ["H", "8f", 0.0204, 0.3547, 0.9365], ["H", "8f", 0.0924, 0.2455, 0.4147], ["H", "8f", 0.1375, 0.0951, 0.6603], ["H", "8f", 0.1695, 0.3551, 0.4175], ["I", "8f", 0.2202, 0.1861, 0.1016]]}}, "notes_on_the_results": {"notes": ["DFT reaches this structure both by itself and after a learned potential has taken the relaxation's first steps. No distortion of lower symmetry was looked for, except any that an order of spins or orbitals brings, so the crystal may be unstable against one.", "Through its 1 N and 3 I, Cu shares edges with 2 Cu, and corners with 2 Cu (Cu–I–Cu 98°). That count leaves out C and O.", "The strongest bonds, judged by their lengths, form chains, and the shortest contact between those is O–H at 1.83 Å. Between atoms other than H it is O–N at 2.85 Å.", "No moments survive from a start with parallel spins.", "The band gap is indirect, from the zone-boundary point k = (1, 0, 0) to a point near k = (0, 0.45, 0). The least direct gap lies at Γ. Here k is in the reciprocal axes of the conventional cell."]}, "run_times": {"relaxation_and_ground_state": ["The learned potential PET-MAD, first guess at the structure, which DFT may not use (64 atoms): 43 s on 4 vCPUs (AMD EPYC).", "r²SCAN+rVV10 single point, 5 runs (64 atoms): from 14 s (20 k-points) to 27 s (80 k-points) on 16 vCPUs (AMD EPYC), summing to 1.8 min.", "r²SCAN+rVV10 relaxation, 4 runs (64 atoms): from 21 s (48 k-points, 2 steps) to 76 s (40 k-points, 13 steps) on 16 vCPUs (AMD EPYC), summing to 2.6 min.", "r²SCAN+rVV10 single point with band energies, 2 runs (64 atoms, 40 k-points): 33 s (bands at 38 k-points) and 51 s (bands at 83 k-points) on 16 vCPUs (AMD EPYC).", "r²SCAN+rVV10+SOC single point with band energies (64 atoms, 20 k-points, bands at 11 k-points): 52 s on 16 vCPUs (AMD EPYC).", "Together these used 1.8 vCPU-hours."]}}